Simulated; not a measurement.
{"formula": "BaPdO3", "space_group": "P6_3cm", "property": "piezoelectric response", "method": {"name": "r²SCAN, from the Berry phases and stresses of strained cells, the Born charges and the vibrations at Γ, at 0 K", "program": "dft", "known_error": "In our tests of r²SCAN on three crystals like wurtzite, d₃₃ was 2 to 20% from the measured one, and a soft crystal's coefficients, or those whose electrons' and atoms' parts largely cancel, can be much further off."}, "notes": ["The coefficients are the independent ones of one domain, in Voigt's notation, with x along a and y in the plane of a and b. e is for a held strain, and d for a free crystal. Both change sign in the inverted crystal.", "The remaining notes are on the crystal's structure and ground state.", "In our tests on compounds of Rh, Ir, Pd, Pt or Au with oxygen or a halogen, the gap in r²SCAN was typically 30 to 50% narrower than HSE06's, which may itself be too wide."], "structure": {"cell": {"a": 9.858, "c": 5.367}, "sites": [["Ba", "6c", 0.3343, 0, 0], ["Pd", "2a", 0, 0, 0.1353], ["Pd", "4b", "1/3", "2/3", 0.3542], ["O", "6c", 0.1528, 0, 0.3833], ["O", "12d", 0.1809, 0.5138, 0.6063]], "relaxed_in": "r²SCAN", "starting_structure": "a guess, made by putting other elements into another crystal's structure, and relaxing or resizing it with learned potentials"}, "values": {"largest_longitudinal_e_C_per_m2": 0.63, "largest_longitudinal_d_pC_per_N": 2.6, "largest_shear_d_pC_per_N": 2.0, "size_of_hydrostatic_d_pC_per_N": 4.7, "largest_longitudinal_g_mV_m_per_N": 14.7, "largest_thickness_coupling_k2_percent": 1.0, "largest_shear_thickness_coupling_k2_percent": 0.2, "largest_clamped_film_e31f_C_per_m2": 0.17, "largest_harvesting_figure_GPa": 0.15, "e_C_per_m2": {"e15": -0.06, "e31": -0.28, "e33": -0.63}, "d_pC_per_N": {"d15": -2.0, "d31": -1.0, "d33": -2.6}, "elastic_constants_GPa": {"C11": 122, "C12": 49.4, "C13": 37.1, "C33": 212, "C44": 28.1}}, "ground_state": {"method": "r²SCAN", "program": "dft", "energy_above_hull_meV_per_atom": 0, "magnetic_order": "none"}, "notes_on_the_results": {"notes": ["The longitudinal e is largest in size along c, at −0.63 C/m². Of that, +0.03 comes from the electrons with the atoms held, and −0.66 from the atoms' shifts, to which the vibration at 74 cm⁻¹ (52% Ba, 35% Pd and 13% O, by kinetic energy) gives −0.87.", "A plate's most nearly longitudinal thickness vibration has a coupling k² of up to 1.0%, with the plate's normal along c. Along it, the static permittivity with the cell held is 20.1, and the stiffness against stretching is 212 GPa. A shear thickness vibration's k² is up to 0.2%, with the normal along any direction 69° from c. Its motion is along (x, y, z) = (−0.31, 0.00, 0.95) if the normal lies between x and z, with an e of 0.09 C/m² in size and a stiffness at zero field of 44.2 GPa. The static permittivity along that normal is 12.5.", "In a film that its substrate holds in the plane, the transverse coefficient e₃₁,f, which is the charge on its faces for a stretch in the plane, is up to 0.17 C/m² in size, with the film's normal along c. With that normal, e₃₁,f is −0.17 C/m² for any stretch in the plane. Of the −0.17, −0.04 comes from the electrons with the atoms held, and −0.13 from the atoms' shifts, to which the vibration at 74 cm⁻¹ (52% Ba, 35% Pd and 13% O, by kinetic energy) gives −0.22. The harvesting figure e₃₁,f²/ε is up to 0.15 GPa, with the normal along c, where the film's relative permittivity is 20.3.", "In size, the largest longitudinal d is 2.6 pC/N, along c. The largest voltage coefficient g of a plate with electrodes on its faces, which is d over the free crystal's permittivity, both along its normal, is 14.7 mV m/N, along any direction 30° from c. The largest shear coefficient of any cut is 2.0 pC/N in size, with the field along any direction normal to c, and the shear in a plane that contains the field. The hydrostatic coefficient, which is the polarisation that an equal pressure on all sides gives, is 4.7 pC/N in size. For a field along the polar axis, in whichever sense gives the larger result, the least of the three principal strain coefficients is 1.0 pC/N, so the crystal swells in every direction."]}, "run_times": {"this_property": ["r²SCAN DFPT Γ-point phonons, permittivity and Born charges with their ground state (30 atoms, 45 k-points, further k-points of its own for the field's response): 4.1 min on 16 vCPUs (Intel Xeon).", "r²SCAN single point with Berry-phase polarisation, 3 runs (30 atoms, 45 k-points): 55 to 76 s each on 4 vCPUs (Intel Xeon), summing to 3.1 min.", "r²SCAN single point with Berry-phase polarisation, 2 runs (30 atoms, 45 k-points): 18 to 27 s each on 16 vCPUs (Intel Xeon).", "Together these used 91 vCPU-minutes."]}}